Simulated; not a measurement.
{"subject": "A step of wet etching: the Al–P bond of AlCl₂(H₂O)–PH₂, attacked in water by HBr, with 3 further water molecules", "context": "The cluster is a free molecule that stands for one site of AlP, with no lattice to hold it. A metal starts with at most four neighbours here, fewer than it has in many solids, and so may react far more easily than its film. Its levels include its uptake of water, which is taken to be fast, so they aren't like for like with a nonmetal's. It can take up only the case's own few waters, which it shares with any second metal, so it may still have too few. The etchant is met in hydrobromic acid. Clusters and etchants are crossed systematically, so this needn't be a workable etch, and one step's rate isn't a film's etch rate.", "cluster_smiles": "[OH2]->[Al:1]([Cl])([Cl])[PH2:2]", "etchant_smiles": "[BrH:3]", "numbered_atoms": "1 is the centre, 2 leaves it, and 3 or an atom like it attacks. Protons on N, O, S and halogens are free to move, so the names are of the starting forms.", "total_charge": 0, "method": {"search": "A learned potential (OrbMol-v2), with a correction for the solvent that we fitted to DFT, searched at random for the complexes, intermediates and saddles, with protons passing directly or by way of the other molecules. It kept only paths on which the named etchant breaks the named bond, though a water may bind the centre too, and which leave the cluster's other bonds whole. So an attack by another of the molecules, on another bond or on a capping group may be faster. Most of that search ran on a quicker network that we taught to copy the potential, which then refined the lowest. A second search tried more of the waters on each metal, and other ways of sharing them and their protons, at the minima and saddles of the likelier paths, and a third did so again at those that then seemed to decide the barrier. DFT converged those that seemed clearly lower, and ωB97M-V chose among them. B3LYP-D4 binds each of a metal's ligands about 10 kJ/mol more weakly than ωB97M-V. That, and its liking for H₃O⁺, were then allowed for in choosing those forms, the paths and the side wells. All structures are closed shells, so no path by way of radicals, or of the solid's own electrons and holes, was searched.", "structures_and_vibrations": "B3LYP-D4 in PySCF, in a C-PCM continuum of water with SMD's radii (but at least 2 Å for metals), then converged the lowest candidates, followed each saddle downhill to both its ends by relaxations in short steps, and gave the vibrations, by differences of its forces. Its basis is def2-SVP on H to F, and def2-TZVP on heavier atoms without the main groups' f functions, with diffuse functions on N, chalcogens and halogens. Every structure, vibration and energy here is from DFT or beyond. ", "energies": "Final energies are single points by PySCF, in the def2-TZVPD basis with density fitting, in SMD's continuum of water at 25 °C, with SMD18's radii for Br and I and at least 2 Å for each metal. Elements past Kr have def2's scalar-relativistic core potentials, and there is no other relativity, no spin–orbit coupling and no counterpoise correction. The second continuum is C-PCM, with 1.2 times the van der Waals radii (1.32 Å for H, and at least 2.4 Å for metals) and no surface tensions. The values in a vacuum are on the same structures. There most ions with two or more negative charges don't bind their last electrons, which only the basis holds in. CCSD(T) is a composite estimate of its basis limit in a vacuum, with ωB97M-V's solvation energy added: Hartree–Fock in quadruple zeta, MP2's correlation extrapolated from triple and quadruple zeta (both by PySCF), and Psi4's DLPNO-CCSD(T) less its local MP2 in triple zeta, with its normal cut-offs, but for a tight one on pairs and looser ones on triples. The bases are jun-cc-pV(n+d)Z for H, B to F and Al to Cl, cc-pwCVnZ for the d block, and aug-cc-pwCVnZ less its highest diffuse shell for the heavier p block, with core potentials from Cu on. The d block's outer cores and the heavier p block's d shells are correlated, and other cores are frozen. On 14 small reactions of ours, the local approximation was 0.014 eV (0.6% of their mean size) from canonical CCSD(T) on average, and at most 0.04 eV (3%), and bound every complex a little too weakly.", "charges_and_bond_orders": "Charges, Wiberg's bond orders (both in intrinsic atomic orbitals) and frontier levels are ωB97M-V's in SMD. Atoms are numbered by their lines in that point's own structure, and angles are in degrees.", "free_energies": "A free energy adds to each method's energy the zero-point and thermal terms of a rigid rotor and harmonic oscillator, with Grimme's free-rotor entropy for soft modes, at 1 mol/L. Each state is the lowest arrangement that was found for it, with no symmetry number or entropy of conformers, so values are for one bond. Changes of conformer and of hydrogen bonds, the moves of protons away from an intermediate's centre or within the reactants' and products' complexes, and a metal's uptake of water are all taken to be fast.", "barriers_and_rates": "The barrier is the largest rise in free energy along the path, from the separate reactants, their complex, or any intermediate that is reached before that rise's top. B3LYP-D4, with estimated thermal terms, judges which minima off the path are so reached. But where such a minimum seemed deep enough to raise the barrier, and its way in lay within about 30 kJ/mol of that top, ωB97M-V at 25 °C settles it for all methods. Every method's barrier is along the path that is lowest by ωB97M-V, which needn't be its own lowest. Rates are Eyring's, with no tunnelling or recrossing. The continuum is that of pure water at 25 °C at every temperature, which is a rough stand-in for a hot or concentrated bath, and its own entropy is counted in the energy. Bringing molecules together costs a gas's entropy here, so a barrier from the separate reactants probably grows too fast with temperature, by roughly 15 kJ/mol in 100 K, and these rates give no reliable activation energy."}, "known_errors": "These calculations missed their check against measurements, in every method. On 31 measured rates of molecules in water, ωB97M-V's barriers are 13 kJ/mol (17%) off on average, which is over a hundredfold in rate. It orders 49 of 53 clearly different pairs of molecules' rates rightly, but its differences are about as far off as the measured ones are large. Against 19 etch rates of Si, Ge and their compounds, each taken as one site's barrier, it's 27 kJ/mol (30%) off, and orders only 16 of 21 clear pairs rightly, so it doesn't predict selectivities. Its 22 activation energies are 30 kJ/mol (51%) too low on average. No molecule tested an oxidation, fluoride's attack on Si, or any bond of Si or Ge but Si–O, and nothing tested HfO₂, ZrO₂, a low-k film or any III–V compound but AlN. For metals, ωB97M-V's barriers are 15 kJ/mol (29%) too low on average for eight exchanges on dissolved Al and Ga. Against nine etch rates of metals' oxides they are 44 (54%) too low, and order only 8 of 14 clear pairs rightly. In our own tests, three new searches in place of the one, with an earlier and less thorough way of following them up, moved 102 barriers by 4 kJ/mol (6%) on average, 13 of them by over 10, and by at most 26. Converging and vibrating the structures again in a triple-zeta basis on every atom moved 21 smaller cases' barriers by 1.2 kJ/mol (1.4%) on average, and by at most 4. The forces leave out the grid's response. Adding it, on a finer grid, moved 34 structures' free energies by 0.3 kJ/mol on average (0.4% of a typical barrier), and by at most 3.", "separate_reactants": {"about": "The zero of every level is the cluster alone at 1 mol/L, and the etchant together with its waters at 1 mol/L, each in the continuum. That leaves out the coming together of Br⁻ and H₃O⁺ from a dilute bath, whose free energy is +25 kJ/mol by ωB97M-V at 1 mol/L, from three waters round each. Its metal has taken up no more water there, so the other levels include any that it then binds.", "cluster": {"centre": "Al2", "centre's_charge": 1.02, "centre's_neighbours": [{"atoms": "Al2–P3", "group": "PH₂, which leaves", "length_ang": 2.335, "bond_order": 0.88, "charge": -0.32}, {"atoms": "Al2–O1", "group": "OH₂", "length_ang": 1.885, "bond_order": 0.38, "charge": -0.7, "hydrogen_bonds_accepted": 0, "angle_from_the_leaving_atom": 109}, {"atoms": "Al2–Cl4", "group": "Cl", "length_ang": 2.168, "bond_order": 0.79, "charge": -0.47, "hydrogen_bonds_accepted": 0, "angle_from_the_leaving_atom": 114}, {"atoms": "Al2–Cl5", "group": "Cl", "length_ang": 2.162, "bond_order": 0.8, "charge": -0.47, "hydrogen_bonds_accepted": 0, "angle_from_the_leaving_atom": 115}], "highest_filled_eV": -9.093, "lowest_empty_eV": 0.483}, "etchant_with_its_waters": {"molecules": "Br⁻ + H₃O⁺ + 2 H₂O", "highest_filled_eV": -9.061}}, "mechanism": "binding first: the metal takes a new group, beside its waters or in place of one, and the bond breaks afterwards", "lowest_path_found": [{"point": "the reactants' complex", "molecules": "AlH₄POCl₂ + Br⁻ + H₃O⁺ + 2 H₂O", "free_energy_at_25_C_kJ_per_mol": {"ωB97M-V": 9.0, "PBE0-D3(BJ)": 0.4, "r²SCAN-D4": 4.2, "LC-ωPBE-D3(BJ)": 5.1, "ωB97M-V in C-PCM": 5.3}, "energy_without_thermal_terms_by_ωB97M-V_kJ_per_mol": -48.3, "centre": "Al2", "centre's_charge": 1.02, "centre's_neighbours": [{"atoms": "Al2–P5", "group": "PH₂, which leaves", "length_ang": 2.346, "bond_order": 0.83, "charge": -0.32}, {"atoms": "Al2–O1", "group": "OH₂", "length_ang": 1.851, "bond_order": 0.41, "charge": -0.73, "hydrogen_bonds_accepted": 0, "angle_from_the_leaving_atom": 108}, {"atoms": "Al2–Cl3", "group": "Cl", "length_ang": 2.166, "bond_order": 0.79, "charge": -0.47, "hydrogen_bonds_accepted": 0, "angle_from_the_leaving_atom": 112}, {"atoms": "Al2–Cl4", "group": "Cl", "length_ang": 2.166, "bond_order": 0.8, "charge": -0.47, "hydrogen_bonds_accepted": 0, "angle_from_the_leaving_atom": 117}]}, {"point": "saddle 1", "what": "Between the two ends of its descents, H14 moves from O9 to P5.", "unstable_mode_per_cm": "1135i", "that_mode_mostly_changes": ["O9–H14", "P5–H14"], "free_energy_at_25_C_kJ_per_mol": {"ωB97M-V": 32.0, "PBE0-D3(BJ)": 15.5, "r²SCAN-D4": 14.7, "LC-ωPBE-D3(BJ)": 19.3, "ωB97M-V in C-PCM": 23.9}, "energy_without_thermal_terms_by_ωB97M-V_kJ_per_mol": -17.8, "centre": "Al2", "centre's_charge": 1.07, "centre's_neighbours": [{"atoms": "Al2–P5", "group": "PH₂, which leaves", "length_ang": 2.367, "bond_order": 0.73, "charge": -0.08}, {"atoms": "Al2–O1", "group": "OH₂", "length_ang": 1.819, "bond_order": 0.44, "charge": -0.77, "hydrogen_bonds_accepted": 0, "angle_from_the_leaving_atom": 104}, {"atoms": "Al2–Cl3", "group": "Cl", "length_ang": 2.149, "bond_order": 0.82, "charge": -0.45, "hydrogen_bonds_accepted": 0, "angle_from_the_leaving_atom": 114}, {"atoms": "Al2–Cl4", "group": "Cl", "length_ang": 2.152, "bond_order": 0.82, "charge": -0.46, "hydrogen_bonds_accepted": 0, "angle_from_the_leaving_atom": 110}], "other_changing_bonds": [{"atoms": "P5–H14", "length_ang": 1.685, "bond_order": 0.55}, {"atoms": "O9–H14", "length_ang": 1.265, "bond_order": 0.37}]}, {"point": "intermediate 1", "what": "an intermediate with the bond whole, and no new group other than water on the metal", "molecules": "AlH₉PO₃Cl₂⁺ + Br⁻ + H₂O", "free_energy_at_25_C_kJ_per_mol": {"ωB97M-V": -91.3, "PBE0-D3(BJ)": -78.4, "r²SCAN-D4": -86.4, "LC-ωPBE-D3(BJ)": -95.4, "ωB97M-V in C-PCM": -108.8}, "energy_without_thermal_terms_by_ωB97M-V_kJ_per_mol": -150.0, "centre": "Al2", "centre's_charge": 1.09, "centre's_neighbours": [{"atoms": "Al2–P5", "group": "PH₃, which leaves", "length_ang": 2.547, "bond_order": 0.48, "charge": 0.24}, {"atoms": "Al2–O1", "group": "OH₂", "length_ang": 1.965, "bond_order": 0.33, "charge": -0.7, "hydrogen_bonds_accepted": 0, "angle_from_the_leaving_atom": 87}, {"atoms": "Al2–Cl3", "group": "Cl", "length_ang": 2.269, "bond_order": 0.65, "charge": -0.54, "hydrogen_bonds_accepted": 0, "angle_from_the_leaving_atom": 87}, {"atoms": "Al2–Cl4", "group": "Cl", "length_ang": 2.27, "bond_order": 0.65, "charge": -0.54, "hydrogen_bonds_accepted": 0, "angle_from_the_leaving_atom": 88}, {"atoms": "Al2–O8", "group": "OH₂", "length_ang": 1.913, "bond_order": 0.38, "charge": -0.72, "hydrogen_bonds_accepted": 0, "angle_from_the_leaving_atom": 177}, {"atoms": "Al2–O9", "group": "OH₂", "length_ang": 1.952, "bond_order": 0.34, "charge": -0.71, "hydrogen_bonds_accepted": 0, "angle_from_the_leaving_atom": 88}]}, {"point": "saddle 2", "what": "Between the two ends of its descents, Al2–Br6 forms.", "unstable_mode_per_cm": "40i", "that_mode_mostly_changes": ["Al2–Br6"], "free_energy_at_25_C_kJ_per_mol": {"ωB97M-V": -46.2, "PBE0-D3(BJ)": -35.2, "r²SCAN-D4": -39.7, "LC-ωPBE-D3(BJ)": -51.0, "ωB97M-V in C-PCM": -62.8}, "energy_without_thermal_terms_by_ωB97M-V_kJ_per_mol": -109.6, "centre": "Al2", "centre's_charge": 1.02, "centre's_neighbours": [{"atoms": "Al2–P5", "group": "PH₃, which leaves", "length_ang": 2.502, "bond_order": 0.54, "charge": 0.26}, {"atoms": "Al2–O1", "group": "OH₂", "length_ang": 1.894, "bond_order": 0.4, "charge": -0.73, "hydrogen_bonds_accepted": 0, "angle_from_the_leaving_atom": 161}, {"atoms": "Al2–Cl3", "group": "Cl", "length_ang": 2.226, "bond_order": 0.69, "charge": -0.51, "hydrogen_bonds_accepted": 0, "angle_from_the_leaving_atom": 87}, {"atoms": "Al2–Cl4", "group": "Cl", "length_ang": 2.197, "bond_order": 0.73, "charge": -0.5, "hydrogen_bonds_accepted": 0, "angle_from_the_leaving_atom": 98}, {"atoms": "Al2–Br6", "group": "Br", "length_ang": 3.255, "bond_order": 0.2, "charge": -0.72, "hydrogen_bonds_accepted": 2, "angle_from_the_leaving_atom": 74}, {"atoms": "Al2–O7", "group": "OH₂", "length_ang": 1.941, "bond_order": 0.35, "charge": -0.72, "hydrogen_bonds_accepted": 0, "angle_from_the_leaving_atom": 86}]}, {"point": "intermediate 2", "what": "an intermediate with the bond whole, and a new group other than water on the metal", "molecules": "AlH₇PO₂BrCl₂ + 2 H₂O", "free_energy_at_25_C_kJ_per_mol": {"ωB97M-V": -65.8, "PBE0-D3(BJ)": -52.3, "r²SCAN-D4": -56.0, "LC-ωPBE-D3(BJ)": -71.1, "ωB97M-V in C-PCM": -86.1}, "energy_without_thermal_terms_by_ωB97M-V_kJ_per_mol": -122.8, "centre": "Al2", "centre's_charge": 0.95, "centre's_neighbours": [{"atoms": "Al2–P5", "group": "PH₃, which leaves", "length_ang": 2.527, "bond_order": 0.5, "charge": 0.25}, {"atoms": "Al2–O1", "group": "OH₂", "length_ang": 1.908, "bond_order": 0.37, "charge": -0.72, "hydrogen_bonds_accepted": 0, "angle_from_the_leaving_atom": 175}, {"atoms": "Al2–Cl3", "group": "Cl", "length_ang": 2.272, "bond_order": 0.64, "charge": -0.54, "hydrogen_bonds_accepted": 0, "angle_from_the_leaving_atom": 89}, {"atoms": "Al2–Cl4", "group": "Cl", "length_ang": 2.303, "bond_order": 0.6, "charge": -0.57, "hydrogen_bonds_accepted": 0, "angle_from_the_leaving_atom": 90}, {"atoms": "Al2–Br6", "group": "Br", "length_ang": 2.592, "bond_order": 0.53, "charge": -0.57, "hydrogen_bonds_accepted": 0, "angle_from_the_leaving_atom": 83}, {"atoms": "Al2–O7", "group": "OH₂", "length_ang": 1.944, "bond_order": 0.34, "charge": -0.72, "hydrogen_bonds_accepted": 0, "angle_from_the_leaving_atom": 90}]}, {"point": "saddle 3", "what": "Between the two ends of its descents, Al2–P5 breaks.", "unstable_mode_per_cm": "58i", "that_mode_mostly_changes": ["Al2–P5"], "free_energy_at_25_C_kJ_per_mol": {"ωB97M-V": -64.5, "PBE0-D3(BJ)": -44.6, "r²SCAN-D4": -50.0, "LC-ωPBE-D3(BJ)": -61.3, "ωB97M-V in C-PCM": -80.3}, "energy_without_thermal_terms_by_ωB97M-V_kJ_per_mol": -117.1, "centre": "Al2", "centre's_charge": 0.99, "centre's_neighbours": [{"atoms": "Al2–P5", "group": "PH₃, which leaves", "length_ang": 3.202, "bond_order": 0.18, "charge": 0.11}, {"atoms": "Al2–O1", "group": "OH₂", "length_ang": 1.905, "bond_order": 0.37, "charge": -0.73, "hydrogen_bonds_accepted": 0, "angle_from_the_leaving_atom": 78}, {"atoms": "Al2–Cl3", "group": "Cl", "length_ang": 2.218, "bond_order": 0.71, "charge": -0.51, "hydrogen_bonds_accepted": 0, "angle_from_the_leaving_atom": 177}, {"atoms": "Al2–Cl4", "group": "Cl", "length_ang": 2.253, "bond_order": 0.67, "charge": -0.52, "hydrogen_bonds_accepted": 0, "angle_from_the_leaving_atom": 80}, {"atoms": "Al2–Br6", "group": "Br", "length_ang": 2.468, "bond_order": 0.67, "charge": -0.51, "hydrogen_bonds_accepted": 0, "angle_from_the_leaving_atom": 78}, {"atoms": "Al2–O8", "group": "OH₂", "length_ang": 1.934, "bond_order": 0.35, "charge": -0.72, "hydrogen_bonds_accepted": 0, "angle_from_the_leaving_atom": 81}], "other_imaginary_modes_counted_as_real_per_cm": ["23i"]}, {"point": "the products' complex", "molecules": "AlH₂OBrCl₂ + H₃P + 3 H₂O", "free_energy_at_25_C_kJ_per_mol": {"ωB97M-V": -76.8, "PBE0-D3(BJ)": -68.6, "r²SCAN-D4": -71.9, "LC-ωPBE-D3(BJ)": -77.0, "ωB97M-V in C-PCM": -87.3}, "energy_without_thermal_terms_by_ωB97M-V_kJ_per_mol": -118.0, "centre": "Al2", "centre's_charge": 1.04, "centre's_neighbours": [{"atoms": "Al2–P5", "group": "PH₃, which leaves", "length_ang": 4.479, "bond_order": 0, "charge": 0.05}, {"atoms": "Al2–O1", "group": "OH₂", "length_ang": 1.799, "bond_order": 0.46, "charge": -0.78, "hydrogen_bonds_accepted": 0}, {"atoms": "Al2–Cl3", "group": "Cl", "length_ang": 2.151, "bond_order": 0.79, "charge": -0.46, "hydrogen_bonds_accepted": 0}, {"atoms": "Al2–Cl4", "group": "Cl", "length_ang": 2.152, "bond_order": 0.8, "charge": -0.46, "hydrogen_bonds_accepted": 0}, {"atoms": "Al2–Br6", "group": "Br", "length_ang": 2.324, "bond_order": 0.83, "charge": -0.42, "hydrogen_bonds_accepted": 0}]}], "barrier": {"at_25_C_kJ_per_mol": {"ωB97M-V": 45.1, "PBE0-D3(BJ)": 43.2, "r²SCAN-D4": 46.7, "LC-ωPBE-D3(BJ)": 44.3, "ωB97M-V in C-PCM": 46.0}, "range_over_the_methods_kJ_per_mol": 3.5, "that_range_as_percent_of_ωB97M-V's_barrier": 8, "by_ωB97M-V_it_runs": "from intermediate 1 to saddle 2", "its_parts_by_ωB97M-V_kJ_per_mol": {"energy_in_a_vacuum": 46.7, "the_continuum": -6.4, "zero_point_energy": 2.5, "thermal_enthalpy": -2.0, "minus_T_times_entropy": 4.2}, "the_same_rise_by_the_structures'_B3LYP-D4_kJ_per_mol": 41.6}, "rates": [{"celsius": 25, "barrier_by_ωB97M-V_kJ_per_mol": 45.1, "log10_of_the_rate_per_second_with_1_mol_per_L_of_etchant_with_its_parts_together": {"ωB97M-V": 4.9, "PBE0-D3(BJ)": 5.2, "r²SCAN-D4": 4.6, "LC-ωPBE-D3(BJ)": 5.0, "ωB97M-V in C-PCM": 4.7}}, {"celsius": 80, "barrier_by_ωB97M-V_kJ_per_mol": 45.9, "log10_of_the_rate_per_second_with_1_mol_per_L_of_etchant_with_its_parts_together": {"ωB97M-V": 6.1, "PBE0-D3(BJ)": 6.4, "r²SCAN-D4": 5.8, "LC-ωPBE-D3(BJ)": 6.2, "ωB97M-V in C-PCM": 5.9}}], "net_reaction": {"about": "That bond's reaction with the neutral reagent, between separate molecules in the continuum with no explicit water, each at 1 mol/L but for water, which is pure. Against eight measured equilibria, ωB97M-V's net reactions are 28 kJ/mol (109%) too favourable for the four in which HF replaces a borate's OH, and 6 (47%) off on average for the rest.", "smiles": "Br + [OH2]->[Al]([PH2])([Cl])[Cl] >> P + [OH2]->[Al]([Cl])([Cl])[Br]", "free_energy_at_25_C_kJ_per_mol": {"ωB97M-V": -115.5, "PBE0-D3(BJ)": -106.8, "r²SCAN-D4": -112.8, "LC-ωPBE-D3(BJ)": -110.1, "CCSD(T)": -115.5, "ωB97M-V in C-PCM": -114.1}, "energy_without_thermal_terms_by_ωB97M-V_kJ_per_mol": -115.9}, "starts_in_the_search": 10822, "series": ["AlCl₂(H₂O) bound to an element of group V, in which what changes is the group that leaves", "AlCl₂(H₂O)–PH₂ with each etchant"], "structures_ang": {"the separate cluster": ["O -0.726 -1.080 -0.603", "Al -0.418 0.683 -0.010", "P 1.607 0.749 1.151", "Cl -0.432 1.909 -1.798", "Cl -2.173 1.078 1.190", "H 0.024 -1.627 -0.903", "H -1.510 -1.335 -1.124", "H 1.312 -0.397 1.942", "H 2.316 0.019 0.155"], "the reactants' complex": ["O -1.330 -0.860 0.824", "Al -2.294 0.435 -0.084", "Cl -2.497 2.026 1.372", "Cl -4.206 -0.501 -0.486", "P -1.039 1.115 -1.945", "Br 0.312 -3.069 -0.811", "O 2.199 1.148 -1.230", "O 2.182 -0.789 0.368", "O 0.649 -0.086 2.391", "H -0.909 -1.599 0.291", "H -0.636 -0.560 1.488", "H -1.924 2.122 -2.414", "H -1.468 0.108 -2.849", "H 0.786 -0.561 3.228", "H 1.277 1.246 -1.571", "H 2.747 0.975 -2.014", "H 1.641 -1.534 -0.045", "H 2.201 0.011 -0.315", "H 0.642 0.860 2.618", "H 1.670 -0.488 1.184"], "saddle 1": ["O 1.187 -0.197 -0.996", "Al -0.052 0.561 -2.091", "Cl 0.830 2.348 -2.896", "Cl -0.532 -0.906 -3.591", "P -1.921 0.936 -0.688", "Br 0.385 1.034 3.428", "O 2.303 1.236 0.789", "O 0.343 -2.353 0.284", "O -1.502 -0.838 1.616", "H 0.923 -1.052 -0.536", "H 1.649 0.395 -0.283", "H -3.107 0.807 -1.438", "H -1.964 2.300 -0.339", "H -1.804 -0.061 0.665", "H 1.732 1.228 1.598", "H 2.342 2.167 0.514", "H -0.009 -3.048 -0.297", "H 1.003 -2.795 0.844", "H -0.870 -1.478 1.191", "H -0.938 -0.281 2.227"], "intermediate 1": ["O 0.177 -0.550 1.168", "Al 0.153 -0.607 -0.796", "Cl -0.225 -0.630 -3.033", "Cl 1.669 -2.294 -0.708", "P -1.693 -2.350 -0.588", "Br -1.234 2.147 2.293", "O 1.809 2.486 1.000", "O 1.483 0.763 -0.913", "O -1.219 0.768 -0.607", "H 1.001 -0.819 1.608", "H -0.194 0.218 1.676", "H -1.568 -3.447 -1.461", "H -1.877 -3.025 0.636", "H -3.022 -1.966 -0.861", "H 2.471 2.197 1.649", "H 0.958 2.497 1.495", "H 1.634 1.416 -0.147", "H 2.353 0.524 -1.271", "H -1.310 1.313 0.222", "H -1.366 1.359 -1.364"], "saddle 2": ["O -0.175 -1.349 -0.721", "Al -0.883 0.382 -0.418", "Cl -0.745 0.858 -2.589", "Cl -2.999 -0.088 -0.060", "P -0.997 2.847 -0.010", "Br 2.191 1.381 -0.033", "O -0.327 0.248 1.437", "O -0.198 -2.392 1.799", "O 2.173 -1.389 -1.834", "H 0.698 -1.432 -1.229", "H -0.108 -1.932 0.076", "H -0.215 3.655 -0.851", "H -2.273 3.415 -0.204", "H -0.672 3.360 1.260", "H 0.599 0.584 1.491", "H -0.300 -0.688 1.782", "H -0.963 -2.897 2.120", "H 0.579 -2.786 2.230", "H 2.436 -0.523 -1.450", "H 2.178 -1.253 -2.795"], "intermediate 2": ["O -1.941 -0.104 0.253", "Al -0.394 0.747 0.974", "Cl -1.375 0.894 3.018", "Cl -0.987 2.862 0.280", "P 1.729 1.688 1.971", "Br 0.732 -1.521 1.526", "O 0.499 0.588 -0.746", "O 0.858 -1.830 -1.781", "O -1.896 -1.603 -1.857", "H -1.923 -0.682 -0.585", "H -2.560 -0.506 0.884", "H 2.129 1.144 3.206", "H 1.790 3.065 2.272", "H 2.924 1.545 1.236", "H 0.677 -0.288 -1.196", "H 0.211 1.225 -1.421", "H 1.105 -2.293 -0.958", "H 1.553 -2.030 -2.429", "H -0.939 -1.778 -2.002", "H -2.193 -1.123 -2.646"], "saddle 3": ["O 0.744 -0.370 -1.083", "Al 1.258 -0.280 0.749", "Cl 2.309 1.673 0.726", "Cl 1.271 -0.821 2.936", "P -0.315 -3.067 0.635", "Br 3.068 -1.851 0.157", "O -1.303 2.716 0.022", "O -0.542 0.379 1.005", "O -0.717 1.370 -2.298", "H 0.174 0.328 -1.566", "H 1.412 -0.702 -1.704", "H -1.642 -3.460 0.955", "H -0.238 -3.821 -0.565", "H 0.317 -4.036 1.452", "H -0.829 1.268 0.636", "H -2.212 2.983 0.232", "H -0.740 3.458 0.298", "H -0.846 0.344 1.928", "H -0.968 1.996 -1.581", "H -0.201 1.892 -2.932"], "the products' complex": ["O 0.169 1.358 -0.908", "Al 0.995 2.324 0.365", "Cl -0.542 2.992 1.714", "Cl 1.969 3.971 -0.623", "P -1.297 -0.497 2.981", "Br 2.549 0.985 1.457", "O -0.180 -2.278 -1.826", "O 1.361 -0.118 -2.637", "O -1.616 -0.371 -0.399", "H 0.715 0.853 -1.613", "H -1.587 -0.552 0.565", "H -2.042 0.446 3.733", "H -1.502 -1.581 3.873", "H 0.276 -2.958 -1.304", "H -0.651 -2.769 -2.519", "H 0.906 -0.965 -2.414", "H -0.031 -0.124 3.495", "H 2.300 -0.271 -2.447", "H -0.598 0.706 -0.658", "H -1.193 -1.150 -0.832"]}, "run_times": ["search by a learned potential (OrbMol-v2) plus a model of solvation, 6 runs (11 to 20 atoms): 127 to 1,303 s each on 16 vCPUs (AMD EPYC).", "convergence of saddles, with the descents to their ends, by B3LYP-D4 in C-PCM water, in PySCF, 4 runs (20 atoms): 471 to 1,773 s each on 8 vCPUs (AMD EPYC).", "relaxation of the lowest candidates by B3LYP-D4 in C-PCM water, in PySCF, 4 runs (20 atoms): 317 to 557 s each on 8 vCPUs (AMD EPYC, Intel Xeon).", "vibrations by B3LYP-D4 in C-PCM water, in PySCF, 7 runs (20 atoms): 423 to 791 s each on 16 vCPUs (AMD EPYC, Intel Xeon).", "def2-TZVPD single points in PySCF, in four functionals in SMD water, and in ωB97M-V also in C-PCM and a vacuum, 14 runs (2 to 20 atoms): 16 to 679 s each on 4 vCPUs (AMD EPYC, Intel Xeon).", "search by a learned potential (OrbMol-v2) plus a model of solvation, 4 runs (2 to 9 atoms): 14 to 158 s each on 4 vCPUs (AMD EPYC).", "relaxation of the lowest candidates by B3LYP-D4 in C-PCM water, in PySCF, 5 runs (2 to 11 atoms): 14 to 141 s each on 4 vCPUs (AMD EPYC).", "vibrations by B3LYP-D4 in C-PCM water, in PySCF, 5 runs (2 to 11 atoms): 7 to 268 s each on 4 vCPUs (AMD EPYC, Intel Xeon)."]}